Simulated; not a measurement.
{"formula": "YAl3(BO3)4", "space_group": "R32", "property": "point defect", "of": {"defect": "Eu on Y's site"}, "method": {"name": "HSE06 supercell at one k-point, with the atoms held where r²SCAN left them after a search in PBEsol, and corrected for its size", "program": "VASP 6.6.1, with our DFT code for the band gap and the permittivities, and pydefect 0.10.1 for the correction", "known_error": "Levels of a 4f shell weren't checked against measurement, but in r²SCAN Eu's lay 1.1 and 2.9 eV nearer the valence band, in two crystals, than an empirical model of spectra puts them."}, "notes": ["Charges from +2 to −2 were calculated, in a supercell of 120 atoms whose images lie 11.0 Å apart. There, at one mean-value k-point, away from Γ, VASP relaxed 16 defect structures with PBEsol, and then, with r²SCAN, the best at each charge that the defect held. A relaxation stops, often at its first step in the second functional, once it is predicted to gain under 4 meV more in the first or 8 meV in the second, and that gain is counted. One that runs out of steps may have up to 50 meV left. The size correction (after Kumagai and Oba) uses a static permittivity of 9.8 to 10.9 by axis.", "Where Eu has a partly filled d or f shell, its levels are less sure, since its structures and spins come from semilocal functionals, and a hybrid too can misplace such a shell. Spin–orbit coupling is left out, though it is strong in the f shell of Eu.", "Each charge's spin was set by Hund's rule. An electron that might trap itself beside it wasn't sought. Only the nearest neighbours are listed, so longer bonds may be left out.", "The remaining notes are on the crystal's structure and ground state.", "The gap in r²SCAN is typically 20 to 30% too narrow, by our tests."], "caution": "Some of these results are doubtful; see the notes after them.", "values": {"host_band_gap_eV": 7.37, "stable_charges": [0, -1], "transition_levels": [{"charges": "0/-1", "above_valence_band_eV": 4.03, "below_conduction_band_eV": 3.33}]}, "structure": {"cell": {"a": 9.286, "c": 7.225}, "sites": [["Y", "3a", 0, 0, 0], ["Al", "9d", 0.4442, 0, 0], ["B", "3b", 0, 0, 0.5], ["B", "9e", 0.557, 0, 0.5], ["O", "9e", 0.1488, 0, 0.5], ["O", "9e", 0.4087, 0, 0.5], ["O", "18f", 0.0331, 0.816, 0.1881]], "relaxed_in": "r²SCAN", "starting_structure": "a calculated one from the Materials Project"}, "ground_state": {"method": "r²SCAN", "program": "our DFT code", "energy_above_hull_meV_per_atom": 0, "magnetic_order": "none"}, "notes_on_the_results": {"notes": ["VASP then ran HSE06 on two of the defect's structures and on the perfect cell, with the atoms held. Those are the states that were stable in r²SCAN or might become so, with any other spin that lay lowest in PBEsol but that neither of the two could hold, and the hybrid hasn't tested any other charge. The valence-band top is the perfect cell's highest level, moved by r²SCAN's step from its k-point to the true top, and the gap of 7.4 eV is HSE06's by our DFT code.", "As the Fermi level rises through the gap, the defect's charge goes from 0 to −1. (0/−1) lies 4.03 eV above the valence-band top and 3.33 eV below the conduction-band bottom. No positive state was found to be stable in the gap.", "Counting from the valence-band top, the study from r²SCAN's energies, in the same gap, has (0/−1) at 3.94 eV.", "At a charge of 0, with six unpaired electrons and 99% of the atoms' spin on one Eu, it has 6 O at 2.36 to 2.38 Å, where Y had 6 O at 2.32 Å. At a charge of −1, with seven unpaired electrons and 99% of the atoms' spin on one Eu, it has 6 O at 2.46 Å, where Y had 6 O at 2.32 Å.", "HSE06 often makes so wide a gap too narrow, by a few tenths of an eV or, in the widest, by over 2 eV, so levels may lie further from one edge or both than is given, and one just inside the true gap may be missed."]}, "run_times": {"this_property": ["Our DFT code, r²SCAN single point (20 atoms, 4×4×4 k-mesh): 9 s on 4 vCPUs (AMD EPYC).", "Our DFT code, HSE06 single point with band energies (20 atoms, 28 k-points, bands at 4 k-points): 42 s on 16 vCPUs (AMD EPYC).", "Our DFT code, r²SCAN single point with band energies (20 atoms, 100 k-points, bands at 4 k-points): 10 s on 4 vCPUs (AMD EPYC).", "Our DFT code, r²SCAN DFPT Γ-point phonons, permittivity and Born charges with their ground state (20 atoms, 4×4×4 k-mesh, further k-points of its own for the field's response): 20 s on 16 vCPUs (AMD EPYC).", "pydefect, finite-size charge corrections, 17 runs: 2 to 3 s each on 4 vCPUs, summing to 36 s.", "Its runs, timed or not, include those on the perfect crystal, and the semilocal search for the defect's structures."]}}